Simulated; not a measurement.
{"formula": "In6TeO12", "space_group": "R-3", "property": "point defect", "of": {"defect": "Te vacancy"}, "method": {"name": "HSE06 supercell at one k-point, with the atoms held where r²SCAN left them after a search in PBEsol, and corrected for its size", "program": "VASP 6.6.1, with our DFT code for the band gap and the permittivities, and pydefect 0.10.1 for the correction", "known_error": "This sort of defect wasn't checked systematically, but donors' levels deeper than 0.1 eV were 0.3 eV from measured ones on average, and anion vacancies' 0.5 eV."}, "notes": ["Charges from +4 to −6 were calculated, in a supercell of 76 atoms whose images lie 9.5 Å apart. There, at one mean-value k-point, away from Γ, VASP relaxed 91 defect structures with PBEsol, and then, with r²SCAN, the best at each charge that the defect held. A relaxation stops, often at its first step in the second functional, once it is predicted to gain under 4 meV more in the first or 8 meV in the second, and that gain is counted. One that runs out of steps may have up to 50 meV left. The size correction (after Kumagai and Oba) uses a static permittivity of 14.0 to 15.0 by axis.", "At a charge of −4 or above, the vacancy's holes can bond the anions around it in many ways. So further starting structures brought those anions together, or moved one towards the empty site. The most promising new structures, if any, were also relaxed in r²SCAN, and count where it finds them clearly lower. A still lower one isn't ruled out.", "Each charge's spin was chosen at a k-point that splits degenerate levels, and in PBEsol unless another came close there, so a higher one may be the true one. Only the nearest neighbours are listed, so longer bonds may be left out.", "The remaining notes are on the crystal's structure and ground state.", "The gap of an oxide of Zn, Cd, In or tetravalent Sn in r²SCAN is often half the real one."], "caution": "Some of these results are doubtful; see the notes after them.", "structure": {"cell": {"a": 9.479, "c": 9.016}, "sites": [["In", "18f", 0.0361, 0.2507, 0.6447], ["Te", "3a", 0, 0, 0], ["O", "18f", 0.0221, 0.2207, 0.3962], ["O", "18f", 0.0272, 0.1839, 0.8842]], "relaxed_in": "r²SCAN", "starting_structure": "a calculated one from the Materials Project"}, "values": {"host_band_gap_eV": 2.87, "stable_charges": [4, 3, 0, -1, -2], "further_charges_may_be_stable": true, "transition_levels": [{"charges": "+4/+3", "above_valence_band_eV": 1.12, "below_conduction_band_eV": 1.75}, {"charges": "+3/0", "above_valence_band_eV": 1.81, "below_conduction_band_eV": 1.06}, {"charges": "0/-1", "above_valence_band_eV": 2.07, "below_conduction_band_eV": 0.8}, {"charges": "-1/-2", "above_valence_band_eV": 2.49, "below_conduction_band_eV": 0.38}]}, "ground_state": {"method": "r²SCAN", "program": "our DFT code", "energy_above_hull_meV_per_atom": 4, "magnetic_order": "none"}, "notes_on_the_results": {"notes": ["VASP then ran HSE06 on eight of the defect's structures and on the perfect cell, with the atoms held. Those are the states that were stable in r²SCAN or might become so, and the hybrid hasn't tested any other charge. The valence-band top is the perfect cell's highest level, moved by r²SCAN's step from its k-point to the true top, and the gap of 2.9 eV is HSE06's by our DFT code. These values leave out spin–orbit coupling, which hardly changes the ground state's gap.", "As the Fermi level rises through the gap, the defect's charge goes from +4 to +3, then 0, then −1, then −2. (+4/+3) lies 1.12 eV above the valence-band top and 1.75 eV below the conduction-band bottom. (+3/0) lies 1.81 eV above the valence-band top and 1.06 eV below the conduction-band bottom. It takes more than one electron at once (negative U), and there the charge +2 lies 0.38 eV higher and +1 lies 0.22 eV higher. (0/−1) lies 2.07 eV above the valence-band top and 0.80 eV below the conduction-band bottom. (−1/−2) lies 2.49 eV above the valence-band top and 0.38 eV below the conduction-band bottom.", "Counting from the valence-band top, the study from r²SCAN's energies, in the same gap, has (+4/+3) at 1.04 eV; (+3/−1) at 1.85 eV; (−1/−2) at 2.54 eV.", "At a charge of −2, one O atom nearby moves 1.7 Å, and then has 2 O at 1.40 to 1.51 Å. At a charge of −1, with one unpaired electron and 76% of the atoms' spin on two O, one O atom nearby moves 1.7 Å, and then has 2 O at 1.31 to 1.43 Å. At a charge of 0, one O atom nearby moves 1.8 Å, into the empty site, and then has 2 O at 1.40 to 1.45 Å, while one other O atom moves 1.3 Å, and 4 atoms have between them formed 3 O–O bonds of 1.40 to 1.45 Å. At a charge of +3, with one unpaired electron and 59% of the atoms' spin on two O, one O atom nearby moves 1.5 Å, and then has 2 O at 1.40 Å, while one other O atom moves 1.4 Å, and 6 atoms have between them formed 4 O–O bonds of 1.40 Å. At a charge of +4, with two unpaired electrons and 95% of the atoms' spin on six O, one O atom nearby moves 1.6 Å, and then has 2 O at 1.36 Å, while one other O atom moves 1.6 Å, and 6 atoms have between them formed 4 O–O bonds of 1.36 Å.", "At a charge of +1, HSE06 leaves a force of 1.9 eV/Å, net of any in the perfect cell, on an atom of a localised state that misses being stable by 0.22 eV, so that state might gain up to some tenths of an eV by relaxing.", "The study in r²SCAN has these doubts, which the hybrid hasn't tested. With the Fermi level at the conduction-band bottom, In on Te's site and a distant vacancy of In together cost 2.7 eV less, so there this vacancy may turn into such a pair.", "HSE06 often makes so wide a gap too narrow, by a few tenths of an eV or, in the widest, by over 2 eV, so levels may lie further from one edge or both than is given, and one just inside the true gap may be missed."]}, "run_times": {"this_property": ["Our DFT code, HSE06 single point with band energies (19 atoms, 54 k-points, bands at 2 k-points): 71 s on 16 vCPUs (AMD EPYC).", "Our DFT code, r²SCAN single point with band energies (19 atoms, 100 k-points, bands at 4 k-points): 13 s on 4 vCPUs (AMD EPYC).", "Our DFT code, r²SCAN DFPT Γ-point phonons, permittivity and Born charges with their ground state (19 atoms, 81 k-points, further k-points of its own for the field's response): 58 s on 16 vCPUs (AMD EPYC).", "pydefect, finite-size charge corrections, 102 runs: 2 to 4 s each on 4 vCPUs, summing to 4.5 min.", "Its runs, timed or not, include those on the perfect crystal, and the semilocal search for the defect's structures."]}}